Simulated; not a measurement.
{"material": "amorphous Al₉₃Ta₇ oxide", "family": "amorphous high-κ oxides", "design": {"base": "Al", "second": "Ta", "second_percent": 7, "third": null, "third_percent": 0, "fourth": null, "fourth_percent": 0, "nitrogen": 0}, "nominal_atomic_percent": {"Al": 36.19, "O": 61.09, "Ta": 2.72}, "method": "One cell of this glass, which learned potentials quenched from the melt and DFT then relaxed. One cell's values scatter about the glass's. Springs kept the hot anions from pairing. So fast a quench leaves more disorder than a real glass has, and the composition may really crystallise or unmix. VASP then calculated the cells in r²SCAN+rVV10 at one k-point, without spin. A cell counts as relaxed if no force is over 0.15 eV/Å. A learned potential proposes how the ions follow a strain or a field, and directions in which it slides are pinned. That can leave one cell's modulus a fifth too high. The moduli are Voigt's averages, an upper bound. Neighbours are counted within 1.32 times the cation's usual distance to its three nearest anions, and their means are over the cations. The mean bond length averages each kind of bond's median. The formation energy is from the elements' crystals and molecules, whose runs had their own cutoff and k-meshes, with no correction. The electrons' responses are plain r²SCAN's. The spectrum is of independent electrons on a finer mesh, with the empty bands raised by HSE06's shift. Tauc's line is fitted where α is 30,000 to 200,000 per cm, and no gap is given where it ends well below the cells' lowest transitions. The index is at 633 nm, from ε∞ in a finite field, with that spectrum's dispersion.", "check_against_measurements": {"summary": "Against measurements on dense films and bulk glasses of oxides and oxynitrides, this method's mean error, and its root-mean-square error in a change, were: density 1% low and 5% (45 cases); Young's modulus 18% low and 21% (29 cases); index 1% high and 3% (34 cases); dielectric constant κ 3% low and 37% (76 cases); Tauc gap 13% low and 23% (31 cases, and 1 with no value). Over amorphous materials of all sorts, they were 1% high and 2% for 50 bond lengths, and 1% high and 13% for 53 coordination numbers. No formation energy or thermal conductivity was compared.", "properties": {"density": {"bar": "met", "least_change_taken_as_resolved": "12%"}, "Young's modulus": {"bar": "missed, with an error in a change of 21% (23% among films), against a bar of 11% and 64% for predicting no change", "least_change_taken_as_resolved": "26%"}, "refractive index": {"bar": "missed, with an error in a change of 4.1% among films, against a bar of 3.5% and 19% for predicting no change", "least_change_taken_as_resolved": "7%"}, "dielectric constant κ": {"bar": "missed, with an error in a change of 37% (45% among films), against a bar of 15% and 90% for predicting no change", "least_change_taken_as_resolved": "57%"}, "Tauc gap": {"bar": "missed, with an error in a change of 23%, against a bar of 9% and 39% for predicting no change", "least_change_taken_as_resolved": "26%"}, "mean bond length": {"bar": "missed, with an error in a change of 2.7% among films, against a bar of 2% and 22% for predicting no change", "least_change_taken_as_resolved": "4%"}, "mean coordination number": {"bar": "missed, with an error in a change of 13% (15% among films), against a bar of 10% and 69% for predicting no change", "least_change_taken_as_resolved": "17%"}}}, "atoms_in_the_cell": {"Al": 37, "O": 63, "Ta": 3}, "density_g_per_cm3": 3.724, "youngs_modulus_gpa": 131.906, "mean_coordination": 4.65, "mean_bond_length_angstrom": 1.818, "formation_energy_ev_per_atom": -3.217, "static_dielectric_constant": 8.811, "refractive_index": 1.708, "tauc_gap_ev": 5.752, "bulk_modulus_gpa": 68.075, "shear_modulus_gpa": 56.032, "electronic_dielectric_constant": 2.868, "hse06_gap_between_levels_at_gamma_ev": 5.757, "failures": [], "structure_from_the_learned_potential": {"cubic_cell_side_angstrom": 10.436, "positions_angstrom": {"Al": [[5.159, 10.4, 5.984], [8.345, 6.217, 4.818], [2.798, 6.597, 4.315], [0.287, 5.118, 8.517], [6.486, 6.762, 0.155], [7.665, 0.529, 10.328], [5.392, 7.907, 8.332], [0.53, 4.957, 3.136], [9.427, 4.076, 5.887], [1.711, 1.042, 4.979], [5.874, 10.119, 2.861], [8.544, 8.87, 4.575], [1.004, 8.882, 6.21], [5.873, 6.821, 3.273], [3.306, 9.292, 3.299], [9.565, 6.153, 0.409], [4.33, 2.517, 3.706], [9.812, 10.13, 8.295], [7.474, 8.61, 7.124], [1.535, 1.957, 2.127], [1.544, 7.623, 1.394], [0.029, 10.016, 0.633], [9.507, 2.819, 1.422], [8.242, 8.222, 2.098], [7.498, 3.793, 10.179], [1.161, 8.127, 9.088], [4.493, 4.927, 7.691], [2.578, 3.946, 5.497], [2.645, 6.838, 7.245], [0.399, 9.734, 3.361], [5.407, 4.816, 4.943], [7.544, 5.44, 7.982], [4.038, 9.028, 0.284], [4.998, 4.571, 1.515], [0.65, 2.203, 7.345], [8.837, 1.439, 4.19], [6.844, 2.05, 1.916]], "O": [[0.167, 1.022, 3.903], [9.636, 1.51, 8.1], [9.008, 9.952, 9.94], [2.01, 1.992, 8.502], [2.7, 1.792, 3.539], [8.341, 10.112, 7.174], [0.548, 3.415, 2.347], [5.635, 6.21, 1.626], [7.074, 7.284, 8.208], [1.035, 4.175, 9.797], [5.475, 8.152, 10.084], [3.446, 4.713, 0.771], [6.304, 1.302, 6.213], [5.623, 1.507, 3.138], [1.376, 9.453, 1.871], [10.368, 8.536, 7.657], [1.384, 6.462, 8.386], [0.14, 3.959, 7.216], [6.583, 5.297, 9.614], [6.775, 0.909, 8.893], [1.014, 10.027, 9.398], [4.23, 3.348, 5.294], [9.197, 5.731, 9.063], [10.246, 8.976, 4.874], [4.31, 9.652, 1.898], [4.898, 4.09, 3.171], [6.141, 3.367, 0.927], [6.846, 5.591, 4.13], [4.79, 9.728, 4.357], [8.792, 2.439, 5.682], [9.721, 4.981, 4.388], [4.114, 3.661, 8.787], [8.084, 7.158, 0.754], [8.35, 2.408, 2.812], [2.764, 2.066, 0.863], [2.985, 5.124, 6.696], [7.83, 10.413, 4.199], [7.745, 7.794, 5.65], [1.053, 0.316, 6.639], [4.231, 6.68, 8.059], [1.516, 2.608, 5.773], [6.572, 8.405, 2.799], [0.158, 7.755, 0.106], [5.909, 4.966, 6.698], [2.707, 7.606, 2.902], [2.041, 9.817, 4.391], [2.446, 8.7, 7.702], [9.422, 9.503, 2.157], [2.004, 7.396, 5.669], [4.548, 6.425, 4.458], [8.893, 4.455, 0.816], [8.792, 7.382, 3.516], [3.63, 0.563, 6.601], [2.655, 7.978, 0.029], [2.035, 5.005, 4.136], [8.182, 2.167, 0.316], [7.645, 3.466, 8.303], [8.454, 5.41, 6.437], [5.708, 9.114, 7.098], [0.478, 6.185, 1.877], [0.158, 1.321, 1.151], [6.81, 0.281, 1.386], [3.939, 10.289, 9.48]], "Ta": [[7.653, 1.675, 7.452], [2.681, 0.204, 8.197], [2.728, 3.442, 10.044]]}}, "structure_relaxed_by_dft": {"cubic_cell_side_angstrom": 10.436, "positions_angstrom": {"Al": [[5.157, 10.403, 5.983], [8.349, 6.209, 4.815], [2.801, 6.595, 4.311], [0.286, 5.125, 8.522], [6.483, 6.759, 0.158], [7.662, 0.526, 10.327], [5.388, 7.904, 8.321], [0.531, 4.957, 3.129], [9.437, 4.075, 5.889], [1.699, 1.049, 4.979], [5.873, 10.116, 2.864], [8.553, 8.865, 4.571], [1.011, 8.883, 6.205], [5.876, 6.821, 3.277], [3.309, 9.29, 3.303], [9.562, 6.16, 0.411], [4.327, 2.513, 3.708], [9.815, 10.128, 8.292], [7.475, 8.605, 7.12], [1.533, 1.955, 2.12], [1.544, 7.624, 1.395], [0.024, 10.005, 0.63], [9.505, 2.817, 1.422], [8.24, 8.223, 2.098], [7.499, 3.793, 10.179], [1.17, 8.129, 9.09], [4.492, 4.913, 7.682], [2.572, 3.943, 5.489], [2.648, 6.834, 7.242], [0.403, 9.737, 3.359], [5.41, 4.809, 4.938], [7.547, 5.446, 7.982], [4.042, 9.023, 0.284], [4.993, 4.574, 1.519], [0.647, 2.211, 7.352], [8.83, 1.439, 4.192], [6.843, 2.049, 1.91]], "O": [[0.157, 1.022, 3.91], [9.637, 1.506, 8.1], [9.008, 9.956, 9.932], [2.003, 2.002, 8.507], [2.69, 1.804, 3.541], [8.34, 10.111, 7.177], [0.546, 3.413, 2.346], [5.634, 6.212, 1.629], [7.069, 7.281, 8.198], [1.033, 4.192, 9.812], [5.471, 8.144, 10.077], [3.438, 4.727, 0.775], [6.301, 1.304, 6.209], [5.62, 1.504, 3.133], [1.38, 9.457, 1.87], [10.376, 8.539, 7.654], [1.386, 6.465, 8.384], [0.133, 3.957, 7.235], [6.585, 5.297, 9.614], [6.77, 0.906, 8.895], [1.013, 10.028, 9.391], [4.223, 3.343, 5.296], [9.199, 5.745, 9.063], [10.252, 8.977, 4.872], [4.313, 9.64, 1.901], [4.891, 4.088, 3.173], [6.137, 3.372, 0.929], [6.848, 5.587, 4.128], [4.787, 9.73, 4.358], [8.793, 2.439, 5.684], [9.725, 4.976, 4.387], [4.122, 3.658, 8.795], [8.079, 7.163, 0.753], [8.346, 2.409, 2.815], [2.771, 2.067, 0.864], [2.975, 5.115, 6.697], [7.831, 10.407, 4.203], [7.761, 7.787, 5.651], [1.055, 0.317, 6.644], [4.236, 6.669, 8.047], [1.501, 2.612, 5.776], [6.575, 8.405, 2.811], [0.158, 7.773, 0.11], [5.909, 4.954, 6.691], [2.701, 7.609, 2.901], [2.044, 9.828, 4.39], [2.452, 8.698, 7.703], [9.425, 9.498, 2.156], [2.007, 7.398, 5.666], [4.549, 6.426, 4.457], [8.895, 4.455, 0.813], [8.798, 7.375, 3.511], [3.628, 0.57, 6.596], [2.652, 7.98, 0.025], [2.032, 5.007, 4.132], [8.171, 2.163, 0.324], [7.658, 3.466, 8.314], [8.459, 5.405, 6.438], [5.712, 9.112, 7.087], [0.482, 6.185, 1.87], [0.154, 1.318, 1.147], [6.811, 0.274, 1.387], [3.935, 10.29, 9.489]], "Ta": [[7.651, 1.673, 7.453], [2.683, 0.21, 8.198], [2.725, 3.445, 10.043]]}}, "run_times": ["melt and quench on the learned potential PET-MAD-S 1.6 (with VASP's single points, to correct its pressure), 6 runs (97 to 103 atoms): 5,509 to 10,292 s each on 4 vCPUs (AMD EPYC).", "r²SCAN+rVV10 relaxation in VASP, 6 runs (97 to 103 atoms): 260 to 700 s each on 16 vCPUs (AMD EPYC, Intel Xeon).", "r²SCAN response to a field in VASP, 4 runs (97 to 103 atoms): 868 to 1,444 s each on 16 vCPUs (AMD EPYC).", "r²SCAN+rVV10 force constants in VASP, 4 runs (97 to 103 atoms): 431 to 702 s each on 16 vCPUs (AMD EPYC, Intel Xeon).", "r²SCAN+rVV10 elastic constants in VASP, 5 runs (98 to 103 atoms): 509 to 1,258 s each on 16 vCPUs (AMD EPYC, Intel Xeon).", "HSE06 levels in VASP, 4 runs (97 to 103 atoms): 111 to 157 s each on 16 vCPUs (AMD EPYC, Intel Xeon).", "r²SCAN optical spectrum in VASP, 4 runs (97 to 103 atoms): 358 to 531 s each on 16 vCPUs (AMD EPYC, Intel Xeon).", "r²SCAN+rVV10 elastic constants in VASP, with no result: 653 s on 16 vCPUs (AMD EPYC)."]}